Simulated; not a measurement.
{"formula": "Cr4ZnGaC2", "space_group": "P-6m2", "property": "orbital make-up of the electronic states", "method": {"name": "r²SCAN, with Löwdin's projections of the states", "program": "our DFT code", "known_error": "In our tests on 61 crystals, our DFT code and VASP agreed within 0.05 eV on a centre and 1 point on a share nine times in ten, but another choice of orbitals often changes a share by 10 to 60% of itself, and typically moves a centre by 0.1 eV, or by 0.3 for an early metal's d and 0.7 for a metal's p."}, "notes": ["Our DFT code projects the states on free atoms' orbitals, made orthogonal by Löwdin's method, and our own script averages over energy, so counts and shares are approximate.", "A shell's centre is the mean energy of the middle 80% of its filled states, over all its element's atoms, and its marks are the means around their 10% and 90% points. Its count includes its share of the bonds, so a formally empty shell has one too.", "In our tests against measurement (in arXiv:1505.05245 and arXiv:2007.11150), r²SCAN put the d states of Zn and Cd 1.6 to 3.2 eV too high.", "Energies are from the Fermi level, and states are counted down to −17 eV. A shell may have gaps between its marks, so its centre is a mean and needn't be a level. Weight in a distant band can pull a mark far out, and the centre too.", "Densities of states are of both spins, and are converged to about 5%, except beside narrow peaks and in dips. Those at the Fermi level are averaged over about 0.1 eV, so beside a steep edge they take in its tail.", "The rest of the states lies in shells that aren't named, such as most elements' outer s, or in no orbital, as between the atoms. Most metals' empty p shells aren't projected on, so their neighbours' counts and shares take in part of that weight.", "The remaining notes are on the crystal's structure and ground state.", "r²SCAN puts the magnetic metals Cr, Fe and Co too low in energy beside many of their compounds, so one that has been made can seem unstable, most of all where that element is among its competing phases.", "r²SCAN can give a metal moments that are too large, or that the real one lacks, and can choose the wrong order."], "caution": "The crystal's structure or ground state is in some doubt; see the notes after the results.", "structure": {"cell": {"a": 2.955, "c": 12.641}, "sites": [["Cr", "2g", 0, 0, 0.3347], ["Cr", "2h", "1/3", "2/3", 0.1701], ["Zn", "1a", 0, 0, 0], ["Ga", "1d", "1/3", "2/3", 0.5], ["C", "2i", "2/3", "1/3", 0.2526]], "relaxed_in": "r²SCAN", "starting_structure": "a calculated one, made by putting other elements into a structure from the Materials Project or the Crystallography Open Database and relaxing it with the learned potential PET-OMat"}, "values": {"filled_shells": {"Cr 3d": {"electrons_per_atom": 5.0, "centre_eV": -2.48, "lower_mark_eV": -6.1, "upper_mark_eV": -0.5}, "Zn 3d": {"electrons_per_atom": 10.0, "centre_eV": -7.05, "lower_mark_eV": -7.3, "upper_mark_eV": -6.7}, "Ga 4s": {"electrons_per_atom": 1.1, "centre_eV": -6.44, "lower_mark_eV": -9.5, "upper_mark_eV": -2.8}, "Ga 4p": {"electrons_per_atom": 2.2, "centre_eV": -3.45, "lower_mark_eV": null, "upper_mark_eV": -1.1}, "C 2p": {"electrons_per_atom": 3.3, "centre_eV": -4.58, "lower_mark_eV": -6.3, "upper_mark_eV": -2.2}}, "states_at_the_fermi_level_per_eV_per_atom": 0.3, "mean_states_per_eV_per_atom_in_ranges_from_the_fermi_level": {"−1.5 to 0 eV": 0.7, "−0.3 to 0 eV": 0.38, "0 to 0.3 eV": 0.31, "0 to 1.5 eV": 0.56}, "shares_at_the_fermi_level_percent": {"Cr 3d": 75, "C 2p": 8, "Ga 4p": 5, "the rest": 12}, "states_at_the_fermi_level_per_eV_per_atom_of_its_element": {"Cr 3d": 0.45, "Zn 3d": 0.006, "Ga 4s": 0.009, "Ga 4p": 0.11, "C 2p": 0.094}}, "ground_state": {"method": "r²SCAN", "program": "our DFT code", "energy_above_hull_meV_per_atom": 39, "magnetic_order": "ferrimagnetic", "kind_of_order_is_decided_in_this_method": false}, "notes_on_the_results": {"notes": ["Part of Ga 4p lies far down, among the s bands, which pull its lower mark down to −8.1 eV, so that isn't given as a value.", "Within 1.5 eV of the Fermi level the density of states, per eV and atom and averaged over about 0.1 eV, is highest (1.06) at +0.80 eV. It stays above half of that from +0.38 to +1.03 eV. Within 1.5 eV of the Fermi level it is lowest (0.27) at +1.35 eV.", "The remaining notes are on the crystal's structure and ground state.", "The magnetic order is undecided, since the lowest states are too close to rank with confidence."]}, "run_times": {"this_property": ["Our DFT code, r²SCAN single point with density of states (8 atoms, 588 k-points, 4,056-point k-mesh for the density of states, spin-polarised): 39 s on 16 vCPUs (AMD EPYC)."]}}